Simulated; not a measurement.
{"formula": "CaMn2O4", "space_group": "Pbcm", "property": "relaxed structure and ground state", "method": {"name": "r²SCAN0", "program": "dft", "in_general": "The crystal is relaxed with density functional theory in a plane-wave PAW code, using r²SCAN0, a hybrid of r²SCAN with a quarter of exact exchange, with spin. DFT starts from a learned potential's guess (PET-MAD or PET-OMat) where that lies near the starting structure, and from the starting structure too where the guess goes far. A few collinear magnetic orders are tried wherever a moment survives, and the relaxation keeps the starting symmetry unless such an order lowers it. All this is at 0 K, for perfectly ordered crystals, without zero-point energy, spin–orbit coupling, a Hubbard U or long-range dispersion forces. Here r²SCAN relaxes each crystal first and searches its magnetic orders. r²SCAN0 then relaxes it again on a coarser k-mesh, and its energy is corrected to the usual mesh by the change that r²SCAN shows between the two. In HSE06, where we tested it, that leaves an error of about 2 meV per atom in an insulator, and up to 20 in a metal. Where both functionals give a crystal no moments and a gap of over 0.15 eV, and r²SCAN shows that the coarser mesh displaces its structure, that is corrected in the same way."}, "structure": {"cell": {"a": 3.139, "b": 9.929, "c": 9.636}, "sites": [["Ca", "4d", 0.1814, 0.1481, 0.25], ["Mn", "8e", 0.2972, 0.612, 0.5684], ["O", "4c", 0.0896, 0.25, 0], ["O", "4d", 0.309, 0.8168, 0.25], ["O", "8e", 0.301, 0.5271, 0.1072]], "relaxed_in": "r²SCAN0", "starting_structure": "a measured one from the Crystallography Open Database", "before_relaxation": {"space_group": "Pbcm", "cell": {"a": 3.149, "b": 9.98, "c": 9.66}, "sites": [["Ca", "4d", 0.185, 0.15, 0.25], ["Mn", "8e", 0.292, 0.613, 0.567], ["O", "4c", 0.099, 0.25, 0], ["O", "4d", 0.31, 0.814, 0.25], ["O", "8e", 0.295, 0.5263, 0.1085]]}}, "values": {"volume_Å3_per_atom": 10.73, "density_g_per_cm3": 4.73, "formation_energy_eV_per_atom": -2.48, "band_gap_eV": 4.87, "least_direct_gap_eV": 4.87, "magnetic_order": "antiferromagnetic", "net_spin_moment_μB_per_formula_unit": 0.0, "largest_atomic_spin_moment_μB": 3.32}, "measured": ["Measured at 280 K: a = 3.149 Å, b = 9.980 Å and c = 9.660 Å (Zouari et al., Journal of Alloys and Compounds, 2003; COD 9012372). The relaxed volume is 1.1% smaller. In the measured cell, the relaxed fractional coordinates put every atom within 0.03 Å of its measured place."], "notes_on_the_results": {"notes": ["Relaxed CaMn₂O₄: space group Pbcm, 28 atoms in the primitive cell, 10.73 Å³ per atom, 4.73 g/cm³", "Neighbours: Ca has 8 O at 2.27 to 2.63 Å [1 more O at 3.31 Å]. Mn has 6 O (4 at 1.89 to 1.95 and 2 at 2.36 to 2.45 Å) [MnO₆ octahedron, uneven bonds, angles 81 to 95°]. O1 has 4 Mn (2 at 1.95 and 2 at 2.45 Å, the nearest two 103° apart) and 2 Ca at 2.63 Å. O2 has 2 Mn at 1.89 Å (136° apart) and 2 Ca at 2.27 and 2.32 Å. O3 has 3 Mn (1 at 1.89, 1 at 1.91 and 1 at 2.36 Å, the nearest two 99° apart) and 2 Ca at 2.37 and 2.45 Å. The shortest Mn–Mn distance is 2.88 Å, Ca–Ca 3.14 Å and Ca–Mn 3.14 Å.", "Formation energy: −2.480 eV per atom, from fcc Ca (space group Fm-3m), antiferromagnetic δ-Mn (space group Im-3m, not its usual form) and O₂ molecules.", "Magnetism: antiferromagnetic, with no net moment. Spins are opposed in all of the Mn–Mn pairs at 2.88 Å and in all at 3.04 Å. The pairs that O bridges at over 140° are Mn–O–Mn at 4.37 Å (167°), all parallel. The moments within atomic spheres, whose radii are about 0.4 of each atom's shortest bond and so grow with it, are Mn ±3.32, O3 ±0.04 μB. r²SCAN searched the magnetic orders from 38 collinear starts, and its best with opposed spins was then relaxed in r²SCAN0, as were parallel spins. In r²SCAN0 it lies 32 meV per Mn below them. In r²SCAN itself, the best order with opposed spins lies 61 meV per Mn below parallel spins.", "r²SCAN had relaxed the crystal to 10.85 Å³ per atom.", "Band gap (r²SCAN0): 4.87 eV, direct. That is in the zone of the magnetic cell, which is twice as large as the crystal's primitive cell and folds its bands. On this structure r²SCAN's gap is 1.95 eV, and direct."]}, "run_times": {"this_calculation": ["The learned potential PET-OMat, first guess at the structure, which DFT may not use (28 atoms): 10 s on 4 vCPUs (AMD EPYC).", "r²SCAN single point, 41 runs (spin-polarised): from 10 s (28 atoms, 24 k-points, light settings) to 2.4 min (28 atoms, 144 k-points) on 4 vCPUs, summing to 21 min.", "r²SCAN single point, 5 runs (spin-polarised): from 8 s (28 atoms, 24 k-points, light settings) to 74 s (56 atoms, 72 k-points) on 16 vCPUs, summing to 2.5 min.", "r²SCAN relaxation (28 atoms, 32 k-points, spin-polarised, 6 steps): 19 s on 16 vCPUs (AMD EPYC).", "r²SCAN relaxation, 3 runs (spin-polarised): from 31 s (28 atoms, 32 k-points, 6 steps) to 4.8 min (56 atoms, 16 k-points, 6 steps) on 4 vCPUs, summing to 6.9 min.", "r²SCAN0 single point, 2 runs (56 atoms, spin-polarised): 55 s (12 k-points) and 1.7 min (16 k-points) on 32 vCPUs.", "r²SCAN0 single point (28 atoms, 24 k-points, spin-polarised): 2.1 min on 16 vCPUs (Intel Xeon).", "PBEsol+U single point, 4 runs (spin-polarised): from 11 s (28 atoms, 12 k-points) to 24 s (56 atoms, 8 k-points) on 4 vCPUs (AMD EPYC), summing to 69 s.", "PBEsol+U search for the lowest filling of the orbitals, 2 runs (spin-polarised, light settings): 29 s (28 atoms, 12 k-points) and 31 s (56 atoms, 8 k-points) on 4 vCPUs (AMD EPYC).", "r²SCAN0 single point (56 atoms, 12 k-points, spin-polarised): 7.5 min on 32 vCPUs (AMD EPYC).", "r²SCAN0 single point (28 atoms, 24 k-points, spin-polarised): 4.9 min on 16 vCPUs (Intel Xeon).", "r²SCAN0 relaxation (56 atoms, 12 k-points, spin-polarised, 5 steps): 3.4 min on 32 vCPUs (AMD EPYC).", "r²SCAN0 relaxation (28 atoms, 24 k-points, spin-polarised, 6 steps): 5.7 min on 16 vCPUs (Intel Xeon).", "r²SCAN single point with band energies, 2 runs (56 atoms, 72 k-points, spin-polarised): 35 s (bands at 4 k-points) and 97 s (bands at 54 k-points) on 16 vCPUs (Intel Xeon).", "Together these used 14 vCPU-hours."]}}